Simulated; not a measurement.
{"formula": "MgZr4C2Bi", "space_group": "P-6m2", "property": "optical response and colour of a metal", "method": {"name": "r²SCAN", "program": "dft", "known_error": "In our tests on 21 metals, its reflectance near 633 nm missed the measured one by 4 percentage points in the median, but by 19 to 28 in copper, TiN and AuAl₂, and in an earlier test by 38 in VN."}, "notes": ["The spectrum is that of independent particles, without local fields or spin–orbit coupling. The free electrons' damping isn't calculated, but taken as 0.1 eV. The transitions between bands are smeared by 0.1 eV, and their lifetimes, which would smooth peaks and dips, are left out.", "A reflectance is a flat surface's at normal incidence, and the colour is that of its mirror reflection in daylight. They and ε are means over polarisations. The film is free-standing and has that mean ε, and the sunlight is AM1.5G. The sphere is far smaller than the wavelength, and a value for a range is a mean over photon energy.", "The lowest plasmon is taken as the first energy at which ε₁ rises through zero with an ε₂ under 2, or under 5 if that zero is sharp. The strongest peak of energy loss can lie far higher. Over 8 eV ε₁ often grazes zero, so the plasmon can be many eV wide, and another zero could have counted. Its energy hasn't been tested against measurement."], "structure": {"cell": {"a": 3.397, "c": 15.229}, "sites": [["Mg", "1a", 0, 0, 0], ["Zr", "2g", 0, 0, 0.3377], ["Zr", "2h", "1/3", "2/3", 0.1773], ["C", "2i", "2/3", "1/3", 0.2577], ["Bi", "1d", "1/3", "2/3", 0.5]], "relaxed_in": "r²SCAN", "starting_structure": "a calculated one from the Open Quantum Materials Database"}, "values": {"unscreened_plasma_energy_of_free_electrons_eV": 4.16, "least_unscreened_plasma_energy_over_polarisations_eV": 1.69, "polarisation_of_plasmon_and_onset": "across c", "lowest_plasmon_eV": 15.83, "interband_onset_eV": null, "reflectance_percent": {"450 nm": 39, "550 nm": 48, "633 nm": 53, "650 nm": 53}, "permittivity_at_633_nm": {"ε1": -2.4, "ε2": 15}, "interband_ε2": {"0.5 eV": 54, "0.75 eV": 36, "1 eV": 29, "1.25 eV": 28, "1.5 eV": 19, "2 eV": 15, "3 eV": 10, "5 eV": 11}, "plasmonic_quality_−ε1/ε2_at_633_nm": 0.15, "colour_CIELAB": {"L*": 75, "a*": 1, "b*": 9, "C*": 9}, "sunlight_absorbed_by_an_opaque_piece_percent": 44, "daylight_through_a_10_nm_film_percent": 34, "width_of_hyperbolic_range_eV": 0.0, "absorption_of_a_small_sphere_in_water_um2_per_um3": {"400 to 700 nm": 19, "700 to 1350 nm": 6.0}, "mean_interband_ε2_from_800_to_2500_nm": 31}, "ground_state": {"method": "r²SCAN", "program": "dft", "energy_above_hull_meV_per_atom": 78, "magnetic_order": "none"}, "notes_on_the_results": {"notes": ["The free electrons' plasma energy is 4.16 eV (4.9 across c and 1.7 along c). The plasmon is given for light polarised across c, where the crystal conducts best. That polarisation's ε₁ first rises through zero at 2.62 eV, but with an ε₂ of 10 that is too damped to count as a plasmon. The lowest zero that is sharp, or has little loss, is the plasmon at 15.83 eV.", "Up to 8 eV, the mean ε₂ of the transitions between bands has a local peak of 12 at 4.7 eV. For light polarised across c, the ε₂ of the transitions between bands is already over 1 at 0.3 eV, the lowest energy that is looked at, so no onset is given. A clear window, in which it stays under 1 just above the plasmon, is looked for only where the plasmon lies under 5 eV.", "At 633 nm, by axis, ε is −4.6 + 16i across c and 2.1 + 15i along c. Depending on the polarisation, it reflects 56% across c and 46% along c, a contrast of 10 points.", "The absorption of a small sphere of it in water has no strong, clear peak between 0.5 and 5 eV, but rises to 52 μm² per μm³ by 5 eV. The sphere's plasmon needs ε₁ near −3.5 and a small ε₂.", "From 0.3 eV, the lowest energy that is looked at, to 2.61 eV, ε₁ is negative for one polarisation and positive for another, and that is the widest of several such stretches. But to count as hyperbolic it has to be larger in size than ε₂ in both, and no such range is 0.05 eV wide. Within that stretch it comes nearest at 0.68 eV, where ε is −47 + 44i across c and 18 + 39i along c."]}, "run_times": {"this_property": ["r²SCAN single point with independent-particle optics (8 atoms, 507 k-points, 107 bands, k·p interpolation between the k-points): 65 s on 4 vCPUs (AMD EPYC)."]}}